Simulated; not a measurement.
{"material": "amorphous Hf₇₅Sr₂₅ oxide", "nominal_atomic_percent": {"Hf": 27.27, "O": 63.64, "Sr": 9.09}, "how_its_cells_were_made": "The learned potential PET-MAD-S 1.6 cooled 6 melts of about 99 atoms (starting temperature 4300 to 4500 K) at 95 to 99 K/ps, with its pressure corrected to DFT's, to 45% of their starting temperature, and then to 300 K in a few ps. VASP, in r²SCAN+rVV10 without spin, then relaxed each glass's atoms and volume at 0 K. Springs kept the hot anions from pairing. So fast a quench leaves more disorder than a real glass has, and the composition may really crystallise or unmix.", "cell": "Number 6 of 6. One cell's values scatter about the glass's.", "atoms_in_the_cell": {"Hf": 27, "O": 63, "Sr": 9}, "structure": {"method": "A learned potential's quench, last relaxed in r²SCAN+rVV10 by our DFT code.", "cubic_cell_side_angstrom": 11.01, "positions_angstrom": {"Hf": [[7.37, 2.16, 10.1], [1.96, 0.06, 10.48], [1.7, 10.96, 7.26], [8.78, 5.06, 9.94], [8.77, 3.01, 7.02], [8.54, 2.72, 1.98], [9.92, 10.67, 0.6], [3.93, 9.77, 4.4], [7.17, 9.25, 10.48], [1.42, 10.0, 2.47], [6.47, 0.25, 6.7], [4.48, 8.53, 1.01], [10.97, 5.6, 6.74], [10.98, 5.07, 3.52], [5.77, 3.51, 7.66], [9.84, 7.43, 1.59], [6.59, 2.66, 4.49], [2.7, 6.58, 3.84], [5.37, 6.56, 5.69], [9.32, 10.93, 8.32], [8.08, 7.93, 7.53], [8.03, 6.05, 4.0], [4.18, 9.0, 8.38], [3.47, 3.1, 9.93], [3.14, 5.56, 7.64], [5.79, 6.41, 9.63], [0.82, 2.91, 7.95]], "O": [[9.96, 7.36, 7.18], [0.6, 6.63, 2.35], [5.05, 9.56, 2.64], [1.02, 6.4, 5.07], [7.66, 3.66, 8.69], [2.81, 0.24, 3.35], [10.1, 4.54, 8.34], [4.26, 7.8, 4.62], [6.73, 2.46, 0.93], [9.3, 0.92, 1.92], [7.32, 7.23, 5.79], [7.63, 1.25, 8.13], [7.19, 4.0, 6.11], [10.89, 10.18, 7.08], [8.86, 9.05, 9.16], [2.33, 9.73, 8.92], [2.01, 1.34, 8.78], [8.09, 9.93, 6.85], [6.03, 5.93, 3.9], [0.82, 0.53, 1.1], [4.04, 7.45, 7.21], [8.97, 3.25, 10.99], [4.0, 5.29, 9.57], [4.05, 7.83, 10.06], [8.55, 9.13, 1.0], [10.14, 1.78, 8.1], [10.53, 3.2, 2.86], [5.2, 10.66, 8.01], [6.26, 8.35, 8.74], [6.28, 7.64, 0.35], [9.25, 5.58, 2.34], [7.23, 1.36, 3.19], [10.83, 10.3, 3.56], [9.96, 6.51, 10.78], [6.83, 5.13, 10.76], [4.87, 2.87, 3.52], [7.79, 6.39, 8.79], [0.12, 8.97, 1.04], [1.58, 3.79, 9.62], [3.24, 1.43, 0.1], [7.67, 3.97, 3.37], [5.72, 10.43, 5.05], [3.08, 9.99, 6.28], [8.22, 1.58, 5.66], [1.4, 1.62, 6.25], [5.53, 5.52, 7.57], [1.99, 4.6, 3.38], [3.74, 3.5, 7.75], [1.44, 6.5, 8.15], [5.46, 2.55, 9.46], [10.92, 10.74, 9.79], [2.1, 8.6, 3.73], [3.64, 6.86, 1.94], [10.44, 3.52, 6.06], [3.41, 3.95, 0.72], [9.66, 5.66, 5.04], [2.77, 9.67, 0.78], [8.3, 0.26, 10.33], [5.48, 2.04, 6.23], [5.6, 10.21, 0.06], [8.81, 7.85, 3.39], [3.68, 5.42, 5.49], [1.62, 4.38, 6.82]], "Sr": [[0.17, 8.21, 9.21], [10.44, 1.4, 4.6], [5.43, 4.69, 1.84], [7.51, 9.95, 3.33], [2.13, 5.92, 0.13], [5.02, 0.95, 1.8], [1.92, 2.57, 1.98], [10.74, 8.5, 5.08], [3.16, 3.03, 5.26]]}}, "density": {"method": "The volume that VASP's r²SCAN+rVV10 gave after the learned potential's quench.", "known_error": "It was 4% from the measured density (root mean square) in 45 oxide glasses and dense films.", "g_per_cm3": 8.23}, "thermal_conductivity": {"method": "Calculated by the harmonic theory of Allen and Feldman, in r²SCAN+rVV10 without spin, by our plane-wave PAW DFT code. That relaxed the cell's atoms again at its volume, to 0.003 eV/Å, and found its force constants by perturbation theory, at 500 eV and Γ. They were interpolated to 4×4×4 wavevectors, with the long-ranged forces of the Born charges. A mode's diffusivity sums its couplings to the others by the heat flux, and we gave that sum's delta function a Gaussian's standard deviation of 1.1 meV, which is four spacings of the lower half of the modes. The modes have Bose–Einstein statistics, and the structure is frozen at every temperature. Anharmonicity, the long free paths of sound waves, any electrons' heat and a film's interfaces are left out.", "known_error": "It usually reads low, and it failed its check on films. For about 55 bulk oxide glasses at room temperature, it gave a median 0.8 of the measured value, and 0.65 to 1.1 for eight in ten. About a quarter of those were measured as diffusivities, which we multiplied by our own heat capacities. For 19 oxide and nitride films the median was 0.8 too, but that range was 0.5 to 1.6, and it predicted the changes between one laboratory's films no better than assuming none. In–Zn and In–Ga–Zn oxides read 0.45 to 0.75, and no oxide of Hf or Zr could be checked. Other temperatures are nearly unchecked, and the cold values can be much lower still, as Si₃N₄'s was at 100 K.", "at_300_k_w_per_m_k": 0.763, "along_x_y_and_z_at_300_k_w_per_m_k": [0.766, 0.729, 0.795], "by_temperature_w_per_m_k": {"100 K": 0.4, "150 K": 0.539, "200 K": 0.641, "250 K": 0.713, "300 K": 0.763, "400 K": 0.825, "500 K": 0.859, "600 K": 0.879}}, "dielectric_response": {"method": "Perturbation theory in r²SCAN+rVV10 by our DFT code, on a shifted 2×2×2 mesh, with the ions' part from the harmonic modes at Γ. One soft mode can dominate that part in a cell.", "known_error": "These weren't themselves checked against measurements. In 356 oxide cells both constants were a median 2% above those of a method in VASP, whose static constant erred by about 25% against measured oxides. That one was 1.6 to 1.8 times too high for five of nine films with much La or Zr, and only 0.4 to 0.6 of the four highest measured constants, those of Nb₂O₅, SrTa₂O₆, LaLuO₃ and a bismuth borate.", "electronic_dielectric_constant": 4.01, "static_dielectric_constant": 17.3, "mean_born_charges_e": {"Hf": 4.75, "O": -2.41, "Sr": 2.62}}, "run_times": ["r²SCAN+rVV10 relaxation, perturbation theory with a field and Allen–Feldman sums in our DFT code (99 atoms): 845 s on 16 vCPUs (AMD EPYC)."]}